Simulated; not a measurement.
{"formula": "Zr5Sb3Se", "space_group": "P6_3/mcm", "property": "relaxed structure and formation energy", "method": {"name": "r²SCAN", "program": "dft", "known_error": "On compounds other than oxides and halides in our tests, it missed measured formation enthalpies by 0.06 eV per atom and volumes by 1.6% on average. Its competing phases and elements may have used one too. Put on one zero, their energies agreed within 0.13 meV per atom in nine of ten, but about one magnetic run in fifty ended in another state."}, "notes": ["A learned potential took the relaxation's first steps, and DFT finished it. No distortion of lower symmetry was looked for, except any that an order of spins or orbitals brings, so the crystal may be unstable against one.", "The values with spin–orbit coupling rest on a further run, with no atom moved. All the others leave it out.", "The hull is built from a list of measured and predicted phases of these elements, in the same method. Most of those were relaxed by a learned potential and then loosely by DFT, which in a few left the potential's cell as it was.", "In our tests the cohesive energies of 22 transition metals missed by 0.4 eV per atom on average, and a compound carries its elements' errors in proportion.", "The states at the Fermi level are averaged over about 0.1 eV.", "A label such as Zr1 counts that element's sites, in the structure's order.", "Our list of phases has no other structure of this formula, so none was compared."], "values": {"formation_energy_eV_per_atom": -0.956, "energy_above_hull_meV_per_atom": 33, "cohesive_energy_eV_per_atom": 5.25, "band_gap_eV": 0.0, "states_at_fermi_level_per_eV_per_atom": 0.61, "unenhanced_sommerfeld_coefficient_mJ_per_K2_per_mol_of_atoms": 1.44, "density_g_per_cm3": 7.71, "volume_Å3_per_atom": 21.54, "magnetic_order": "none", "formation_energy_with_spin_orbit_eV_per_atom": -0.955, "band_gap_with_spin_orbit_eV": 0.0, "states_at_fermi_level_with_spin_orbit_per_eV_per_atom": 0.61, "dimensions_of_bonding": 3, "is_polar": false, "nearest_neighbours_Å": {"Zr–Se": 2.73, "Zr–Sb": 2.93}, "neighbours": {"Zr1": "6 Sb at 3.04 Å and 8 Zr (2 at 3.05 and 6 at 3.54 Å)", "Zr2": "2 Se at 2.73 Å, 5 Sb (1 at 2.93, 2 at 2.98 and 2 at 3.25 Å) and 8 Zr (4 at 3.54 and 4 at 3.79 Å)", "Sb": "9 Zr at 2.93 to 3.25 Å", "Se": "6 Zr at 2.73 Å and 2 Se at 3.05 Å"}, "shortest_distances_of_other_pairs_Å": {"Sb–Sb": 3.55}, "lowest_mixture_of_other_formulas": [{"formula": "Zr10Sb7", "space_group": "P-31m", "share_of_atoms": 0.63, "formation_energy_eV_per_atom": -0.831, "structure_is_from": "our own calculations"}, {"formula": "ZrSe", "space_group": "P-6m2", "share_of_atoms": 0.222, "formation_energy_eV_per_atom": -1.554, "structure_is_from": "the Materials Project"}, {"formula": "ZrSb", "space_group": "Cmcm", "share_of_atoms": 0.148, "formation_energy_eV_per_atom": -0.814, "structure_is_from": "the Materials Project"}], "energy_above_that_mixture_meV_per_atom": 33}, "structure": {"cell": {"a": 8.568, "c": 6.099}, "sites": [["Zr", "4d", "1/3", "2/3", 0], ["Zr", "6g", 0.2636, 0, 0.25], ["Sb", "6g", 0.6056, 0, 0.25], ["Se", "2b", 0, 0, 0]], "relaxed_in": "r²SCAN", "before_relaxation": {"source": "a calculated one from the Materials Project", "space_group": "P6_3/mcm", "cell": {"a": 8.552, "c": 6.131}, "sites": [["Zr", "4d", "1/3", "2/3", 0], ["Zr", "6g", 0.2619, 0, 0.25], ["Sb", "6g", 0.6044, 0, 0.25], ["Se", "2b", 0, 0, 0]]}}, "notes_on_the_results": {"notes": ["The formation energy is relative to ω-Zr (lower in r²SCAN than its usual form), rhombohedral Sb and trigonal Se.", "The relaxed crystal is itself among the listed phases, one from the Materials Project, and the Materials Project or the COD lists a sample in its space group.", "No lower state came from starting with parallel or opposed spins. The first, coarse run had moments, which died in the relaxation."]}, "run_times": {"relaxation_and_ground_state": ["r²SCAN single point, 7 runs (18 atoms): from 14 s (96 k-points, light settings) to 25 s (96 k-points, spin-polarised, light settings) on 4 vCPUs (AMD EPYC), summing to 2.5 min.", "r²SCAN single point, 4 runs (18 atoms, 96 k-points, spin-polarised, light settings): 8 to 14 s each on 16 vCPUs (AMD EPYC), summing to 50 s.", "r²SCAN relaxation, 2 runs (18 atoms, 150 k-points, spin-polarised, 5 steps): 19 to 21 s each on 16 vCPUs (AMD EPYC).", "r²SCAN single point with band energies (18 atoms, 175 k-points, bands at 78 k-points): 16 s on 16 vCPUs (AMD EPYC).", "r²SCAN single point with density of states (18 atoms, 80 k-points, 640-point k-mesh for the density of states): 11 s on 16 vCPUs (AMD EPYC).", "r²SCAN+SOC single point with density of states (18 atoms, 80 k-points, 640-point k-mesh for the density of states): 50 s on 16 vCPUs (AMD EPYC).", "Together these used 54 vCPU-minutes."]}}